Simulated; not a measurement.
{"formula": "CsMo3Se3", "space_group": "P6_3/m", "property": "orbital make-up of the electronic states", "method": {"name": "r²SCAN+rVV10, with Löwdin's projections of the states", "program": "our DFT code", "known_error": "In our tests on 61 crystals, our DFT code and VASP agreed within 0.05 eV on a centre and 1 point on a share nine times in ten, but another choice of orbitals often changes a share by 10 to 60% of itself, and typically moves a centre by 0.1 eV, or by 0.3 for an early metal's d and 0.7 for a metal's p."}, "notes": ["Our DFT code projects the states on free atoms' orbitals, made orthogonal by Löwdin's method, and our own script averages over energy, so counts and shares are approximate.", "A shell's centre is the mean energy of the middle 80% of its filled states, over all its element's atoms, and its marks are the means around their 10% and 90% points. Its count includes its share of the bonds, so a formally empty shell has one too.", "Energies are from the Fermi level, and states are counted down to −17 eV. A shell may have gaps between its marks, so its centre is a mean and needn't be a level. Weight in a distant band can pull a mark far out, and the centre too.", "Densities of states are of both spins, and are converged to about 5%, except beside narrow peaks and in dips. Those at the Fermi level are averaged over about 0.1 eV, so beside a steep edge they take in its tail.", "The empty d shell of Cs isn't projected on, though those of Ca, Sr and Ba are. So the other atoms' figures take in part of that weight, and can read up to about a fifth higher than they would beside one of those three.", "The rest of the states lies in shells that aren't named, such as most elements' outer s, or in no orbital, as between the atoms. Most metals' empty p shells aren't projected on, so their neighbours' counts and shares take in part of that weight.", "These states are calculated without spin–orbit coupling, which would split Cs 5p and Se 4p."], "caution": "The crystal's structure or ground state is in some doubt; see the notes after the results.", "values": {"filled_shells": {"Cs 5p": {"electrons_per_atom": 6.0, "centre_eV": -9.67, "lower_mark_eV": -9.8, "upper_mark_eV": -9.3}, "Mo 4d": {"electrons_per_atom": 5.2, "centre_eV": -3.31, "lower_mark_eV": -6.1, "upper_mark_eV": -1.6}, "Se 4p": {"electrons_per_atom": 4.6, "centre_eV": -4.06, "lower_mark_eV": -5.8, "upper_mark_eV": -1.9}}, "states_at_the_fermi_level_per_eV_per_atom": 0.009, "mean_states_per_eV_per_atom_in_ranges_from_the_fermi_level": {"−1.5 to 0 eV": 0.13, "−0.3 to 0 eV": 0.037, "0 to 0.3 eV": 0.1, "0 to 1.5 eV": 0.6}, "shares_at_the_fermi_level_percent": {"Mo 4d": 80, "Se 4p": 15, "the rest": 5}, "states_at_the_fermi_level_per_eV_per_atom_of_its_element": {"Mo 4d": 0.016, "Se 4p": 0.003}}, "structure": {"cell": {"a": 9.565, "c": 4.482}, "sites": [["Cs", "2c", "1/3", "2/3", 0.25], ["Mo", "6h", 0.0244, 0.1698, 0.25], ["Se", "6h", 0.3395, 0.2891, 0.25]], "relaxed_in": "r²SCAN+rVV10", "starting_structure": "a calculated one from the Materials Project"}, "ground_state": {"method": "r²SCAN+rVV10", "program": "our DFT code", "energy_above_hull_meV_per_atom": 0, "magnetic_order": "none"}, "notes_on_the_results": {"notes": ["Within 1.5 eV of the Fermi level the density of states, per eV and atom and averaged over about 0.1 eV, is highest (1.20) at +1.15 eV. It stays above half of that from +0.73 to +1.33 eV. Unaveraged, it is under 0.002, as in a gap or a very light band, from about −0.23 to +0.23 eV.", "The remaining notes are on the crystal's structure and ground state.", "The ground state's bands, in r²SCAN+rVV10, touch or overlap only slightly, and that functional can close a real gap."]}, "run_times": {"this_property": ["Our DFT code, r²SCAN+rVV10 single point with density of states (14 atoms, 112 k-points, 960-point k-mesh for the density of states): 32 s on 16 vCPUs (AMD EPYC)."]}}